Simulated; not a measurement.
{"formula": "Mg6Rh5Ir", "space_group": "Immm", "property": "Bader charges", "method": {"name": "r²SCAN, with Bader's analysis of the density", "program": "our DFT code", "known_error": "In our tests on over 100 crystals, our DFT code's and VASP's mean charges of an element differed by 0.01 e in the median, and by about 0.3 e at most, in perchlorates, where our DFT code's match a calculation with all the electrons."}, "notes": ["Sites are numbered by element in the order of the structure's list, and are given only where an element's atoms differ by 0.05 e or more.", "A Bader charge is not an oxidation state: in a salt it's usually smaller, and in an alloy it also counts how the atoms share the space.", "Our own script averages the atoms' charges, and gives any maximum of the density on a bond between two like atoms of a non-metal or metalloid to those atoms.", "Electrons between the atoms, as in an electride, count as an atom's unless the density has a maximum there.", "The values leave out spin–orbit coupling."], "structure": {"cell": {"a": 4.371, "b": 6.178, "c": 13.113}, "sites": [["Mg", "4g", 0, 0.2492, 0], ["Mg", "8l", 0, 0.2504, 0.3331], ["Rh", "2b", 0, 0.5, 0.5], ["Rh", "4i", 0, 0, 0.1672], ["Rh", "4j", 0.5, 0, 0.334], ["Ir", "2c", 0.5, 0.5, 0]], "relaxed_in": "r²SCAN", "starting_structure": "a calculated one from the Alexandria database"}, "values": {"mean_charges_e": {"Mg": 1.59, "Rh": -1.51, "Ir": -1.97}, "charges_of_unlike_sites_e": {"Rh1": -1.48, "Rh2": -1.58, "Rh3": -1.46}, "mean_basin_volumes_Å3": {"Mg": 5.1, "Rh": 23.9, "Ir": 27.0}}, "ground_state": {"method": "r²SCAN", "program": "our DFT code", "energy_above_hull_meV_per_atom": 16, "magnetic_order": "none"}, "run_times": {"this_property": ["Our DFT code, r²SCAN single point with Bader charges (12 atoms, 480 k-points): 36 s on 4 vCPUs (AMD EPYC)."]}}